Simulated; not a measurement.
{"series": "Ions by the loss of X from SiClX3, in the gas", "what_changes": "the ligand X", "about": "These values are gathered from the members' own records, and the series may have further members that aren't given here. A pair of members is compared in the methods that have both. The methods disagree on it if two put it in opposite orders, each by more than any stated margin, and it's otherwise too close to tell if one is within that margin. Signs are counted likewise. A percentage is null where the mean size is within the margin. Agreement between methods doesn't show that they're right.", "quantities": [{"quantity": "the threshold at 0 K of dissociative attachment, with the electron on what is lost, in eV", "methods_and_checks": ["A threshold is the least energy that an electron has to bring for the parts at rest, with no barrier or resonance calculated, and a negative one means that the step gives out energy. Single points in PySCF, in a triple-zeta basis with diffuse functions (quadruple zeta for CCSD(T)), on ωB97X-D3(BJ) structures, with a shared spin–orbit shift and, unless the value is vertical, zero-point energy. A member may never have been made. Each ion has the lowest form that any start reached. Other isomers weren't searched for, and may lie lower. Thresholds of attachment aren't checked against measurements."], "members": [{"member": "e⁻ + SiH3Cl → SiH2Cl + H⁻ (X = H)", "ωB97M-V": 3.15, "PBE0-D3(BJ)": 3.1, "r²SCAN-D4": 3.01, "B2GP-PLYP-D3(BJ)": 3.3, "CCSD(T)": 3.18}, {"member": "e⁻ + SiMe3Cl → SiMe2Cl + CH3⁻ (X = Me)", "ωB97M-V": 3.98, "PBE0-D3(BJ)": 3.88, "r²SCAN-D4": 3.77, "B2GP-PLYP-D3(BJ)": 3.91, "CCSD(T)": 3.91}, {"member": "e⁻ + SiEt3Cl → SiEt2Cl + C2H5⁻ (X = Et)", "ωB97M-V": 4.11, "PBE0-D3(BJ)": 4.0, "r²SCAN-D4": 3.87, "B2GP-PLYP-D3(BJ)": 4.05, "CCSD(T)": 4.04}, {"member": "e⁻ + SiF3Cl → SiF2Cl + F⁻ (X = F)", "ωB97M-V": 3.57, "PBE0-D3(BJ)": 3.4, "r²SCAN-D4": 3.44, "B2GP-PLYP-D3(BJ)": 3.47, "CCSD(T)": 3.63}, {"member": "e⁻ + SiClBr3 → SiClBr2 + Br⁻ (X = Br)", "ωB97M-V": 0.57, "PBE0-D3(BJ)": 0.47, "r²SCAN-D4": 0.38, "B2GP-PLYP-D3(BJ)": 0.53, "CCSD(T)": 0.54}, {"member": "e⁻ + SiClI3 → SiClI2 + I⁻ (X = I)", "ωB97M-V": -0.06, "PBE0-D3(BJ)": -0.11, "r²SCAN-D4": -0.25, "B2GP-PLYP-D3(BJ)": -0.03, "CCSD(T)": -0.1}, {"member": "e⁻ + SiCl(NH2)3 → SiCl(NH2)2 + NH2⁻ (X = NH2, amido)", "ωB97M-V": 4.17, "PBE0-D3(BJ)": 4.02, "r²SCAN-D4": 3.91, "B2GP-PLYP-D3(BJ)": 4.06, "CCSD(T)": 4.07}, {"member": "e⁻ + SiCl(NMe2)3 → SiCl(NMe2)2 + NMe2⁻ (X = NMe2, dimethylamido)", "ωB97M-V": 3.82, "PBE0-D3(BJ)": 3.58, "r²SCAN-D4": 3.4, "B2GP-PLYP-D3(BJ)": 3.73}, {"member": "e⁻ + SiCl(OH)3 → SiCl(OH)2 + OH⁻ (X = OH, hydroxo)", "ωB97M-V": 4.09, "PBE0-D3(BJ)": 3.94, "r²SCAN-D4": 3.89, "B2GP-PLYP-D3(BJ)": 3.97, "CCSD(T)": 4.04}, {"member": "e⁻ + SiCl(OMe)3 → SiCl(OMe)2 + OCH3⁻ (X = OMe, methoxo)", "ωB97M-V": 3.8, "PBE0-D3(BJ)": 3.56, "r²SCAN-D4": 3.49, "B2GP-PLYP-D3(BJ)": 3.73, "CCSD(T)": 3.8}], "agreement": {"margin": 0.05, "all methods": {"on_each_member's_sign": {"agree": 9, "disagree": 0, "too_close_to_tell": 1}, "on_each_pair's_order": {"agree": 39, "disagree": 0, "too_close_to_tell": 6}}, "PBE0-D3(BJ) against ωB97M-V": {"on_each_member's_sign": {"agree": 10, "disagree": 0}, "on_each_pair's_order": {"agree": 42, "disagree": 0, "too_close_to_tell": 3}, "mean_difference": -0.136, "mean_absolute_difference_as_percent_of_the_mean_size": 4.3, "mean_absolute_difference_in_changes_between_members_as_percent_of_their_mean_size": 5.2}, "r²SCAN-D4 against ωB97M-V": {"on_each_member's_sign": {"agree": 10, "disagree": 0}, "on_each_pair's_order": {"agree": 39, "disagree": 0, "too_close_to_tell": 6}, "mean_difference": -0.229, "mean_absolute_difference_as_percent_of_the_mean_size": 7.3, "mean_absolute_difference_in_changes_between_members_as_percent_of_their_mean_size": 6.3}, "B2GP-PLYP-D3(BJ) against ωB97M-V": {"on_each_member's_sign": {"agree": 9, "disagree": 0, "too_close_to_tell": 1}, "on_each_pair's_order": {"agree": 42, "disagree": 0, "too_close_to_tell": 3}, "mean_difference": -0.048, "mean_absolute_difference_as_percent_of_the_mean_size": 2.7, "mean_absolute_difference_in_changes_between_members_as_percent_of_their_mean_size": 5.5}, "CCSD(T) against ωB97M-V": {"on_each_member's_sign": {"agree": 9, "disagree": 0}, "on_each_pair's_order": {"agree": 33, "disagree": 0, "too_close_to_tell": 3}, "mean_difference": -0.03, "mean_absolute_difference_as_percent_of_the_mean_size": 1.6, "mean_absolute_difference_in_changes_between_members_as_percent_of_their_mean_size": 3.7}}}, {"quantity": "the threshold at 0 K of dissociative ionisation, in eV", "methods_and_checks": ["A threshold is the least energy that an electron has to bring for the parts at rest, with no barrier or resonance calculated, and a negative one means that the step gives out energy. Single points in PySCF, in a triple-zeta basis with diffuse functions (quadruple zeta for CCSD(T)), on ωB97X-D3(BJ) structures, with a shared spin–orbit shift and, unless the value is vertical, zero-point energy. A member may never have been made. Each ion has the lowest form that any start reached. Other isomers weren't searched for, and may lie lower. The check that follows covers only the members that are marked as within it. On 16 measured thresholds of dissociative ionisation (of halomethanes, three hydrides and three carbonyls), ωB97M-V is off by a mean of 0.25 eV (2.1%), which passes the limit of 3% that was set beforehand, as do its trends."], "members": [{"member": "e⁻ + SiH3Cl → SiH2Cl⁺ + H + 2 e⁻ (X = H)", "ωB97M-V": 11.66, "PBE0-D3(BJ)": 11.66, "r²SCAN-D4": 11.73, "B2GP-PLYP-D3(BJ)": 11.63, "CCSD(T)": 11.76}, {"member": "e⁻ + SiMe3Cl → SiMe2Cl⁺ + CH3 + 2 e⁻ (X = Me)", "ωB97M-V": 10.6, "PBE0-D3(BJ)": 10.57, "r²SCAN-D4": 10.44, "B2GP-PLYP-D3(BJ)": 10.54, "CCSD(T)": 10.7}, {"member": "e⁻ + SiEt3Cl → SiEt2Cl⁺ + C2H5 + 2 e⁻ (X = Et)", "ωB97M-V": 10.26, "PBE0-D3(BJ)": 10.17, "r²SCAN-D4": 10.04, "B2GP-PLYP-D3(BJ)": 10.21, "CCSD(T)": 10.38}, {"member": "e⁻ + SiF3Cl → SiF2Cl⁺ + F + 2 e⁻ (X = F)", "ωB97M-V": 15.35, "PBE0-D3(BJ)": 15.29, "r²SCAN-D4": 15.41, "B2GP-PLYP-D3(BJ)": 15.37, "CCSD(T)": 15.49}, {"member": "e⁻ + SiClBr3 → SiClBr2⁺ + Br + 2 e⁻ (X = Br)", "ωB97M-V": 11.4, "PBE0-D3(BJ)": 11.49, "r²SCAN-D4": 11.49, "B2GP-PLYP-D3(BJ)": 11.41, "CCSD(T)": 11.45}, {"member": "e⁻ + SiClI3 → SiClI2⁺ + I + 2 e⁻ (X = I)", "ωB97M-V": 10.23, "PBE0-D3(BJ)": 10.33, "r²SCAN-D4": 10.24, "B2GP-PLYP-D3(BJ)": 10.23, "CCSD(T)": 10.2}, {"member": "e⁻ + SiCl(NH2)3 → SiCl(NH2)2⁺ + NH2 + 2 e⁻ (X = NH2, amido)", "ωB97M-V": 10.89, "PBE0-D3(BJ)": 10.82, "r²SCAN-D4": 10.74, "B2GP-PLYP-D3(BJ)": 10.84, "CCSD(T)": 10.96}, {"member": "e⁻ + SiCl(NMe2)3 → SiCl(NMe2)2⁺ + NMe2 + 2 e⁻ (X = NMe2, dimethylamido)", "ωB97M-V": 9.96, "PBE0-D3(BJ)": 9.84, "r²SCAN-D4": 9.7, "B2GP-PLYP-D3(BJ)": 9.9}, {"member": "e⁻ + SiCl(OH)3 → SiCl(OH)2⁺ + OH + 2 e⁻ (X = OH, hydroxo)", "ωB97M-V": 12.82, "PBE0-D3(BJ)": 12.76, "r²SCAN-D4": 12.78, "B2GP-PLYP-D3(BJ)": 12.81, "CCSD(T)": 12.94}, {"member": "e⁻ + SiCl(OMe)3 → SiCl(OMe)2⁺ + OCH3 + 2 e⁻ (X = OMe, methoxo)", "ωB97M-V": 11.82, "PBE0-D3(BJ)": 11.7, "r²SCAN-D4": 11.68, "B2GP-PLYP-D3(BJ)": 11.82, "CCSD(T)": 11.97}], "agreement": {"margin": 0.05, "all methods": {"on_each_member's_sign": {"agree": 10, "disagree": 0}, "on_each_pair's_order": {"agree": 43, "disagree": 1, "too_close_to_tell": 1}}, "PBE0-D3(BJ) against ωB97M-V": {"on_each_member's_sign": {"agree": 10, "disagree": 0}, "on_each_pair's_order": {"agree": 43, "disagree": 0, "too_close_to_tell": 2}, "mean_difference": -0.036, "mean_absolute_difference_as_percent_of_the_mean_size": 0.6, "mean_absolute_difference_in_changes_between_members_as_percent_of_their_mean_size": 5.1}, "r²SCAN-D4 against ωB97M-V": {"on_each_member's_sign": {"agree": 10, "disagree": 0}, "on_each_pair's_order": {"agree": 43, "disagree": 0, "too_close_to_tell": 2}, "mean_difference": -0.074, "mean_absolute_difference_as_percent_of_the_mean_size": 1.0, "mean_absolute_difference_in_changes_between_members_as_percent_of_their_mean_size": 8.8}, "B2GP-PLYP-D3(BJ) against ωB97M-V": {"on_each_member's_sign": {"agree": 10, "disagree": 0}, "on_each_pair's_order": {"agree": 44, "disagree": 0, "too_close_to_tell": 1}, "mean_difference": -0.023, "mean_absolute_difference_as_percent_of_the_mean_size": 0.3, "mean_absolute_difference_in_changes_between_members_as_percent_of_their_mean_size": 2.1}, "CCSD(T) against ωB97M-V": {"on_each_member's_sign": {"agree": 9, "disagree": 0}, "on_each_pair's_order": {"agree": 35, "disagree": 0, "too_close_to_tell": 1}, "mean_difference": 0.0911, "mean_absolute_difference_as_percent_of_the_mean_size": 0.8, "mean_absolute_difference_in_changes_between_members_as_percent_of_their_mean_size": 3.5}}}, {"quantity": "the threshold at 0 K of dissociative attachment, with the electron on what remains, in eV", "methods_and_checks": ["A threshold is the least energy that an electron has to bring for the parts at rest, with no barrier or resonance calculated, and a negative one means that the step gives out energy. Single points in PySCF, in a triple-zeta basis with diffuse functions (quadruple zeta for CCSD(T)), on ωB97X-D3(BJ) structures, with a shared spin–orbit shift and, unless the value is vertical, zero-point energy. A member may never have been made. Each ion has the lowest form that any start reached. Other isomers weren't searched for, and may lie lower. Thresholds of attachment aren't checked against measurements."], "members": [{"member": "e⁻ + SiH3Cl → SiH2Cl⁻ + H (X = H)", "ωB97M-V": 1.98, "PBE0-D3(BJ)": 1.94, "r²SCAN-D4": 2.01, "B2GP-PLYP-D3(BJ)": 2.07, "CCSD(T)": 2.06}, {"member": "e⁻ + SiMe3Cl → SiMe2Cl⁻ + CH3 (X = Me)", "ωB97M-V": 2.44, "PBE0-D3(BJ)": 2.44, "r²SCAN-D4": 2.33, "B2GP-PLYP-D3(BJ)": 2.43, "CCSD(T)": 2.4}, {"member": "e⁻ + SiEt3Cl → SiEt2Cl⁻ + C2H5 (X = Et)", "ωB97M-V": 2.18, "PBE0-D3(BJ)": 2.16, "r²SCAN-D4": 2.01, "B2GP-PLYP-D3(BJ)": 2.19, "CCSD(T)": 2.17}, {"member": "e⁻ + SiF3Cl → SiF2Cl⁻ + F (X = F)", "ωB97M-V": 4.14, "PBE0-D3(BJ)": 4.1, "r²SCAN-D4": 4.32, "B2GP-PLYP-D3(BJ)": 4.27, "CCSD(T)": 4.34}, {"member": "e⁻ + SiClBr3 → SiClBr2⁻ + Br (X = Br)", "ωB97M-V": 0.65, "PBE0-D3(BJ)": 0.8, "r²SCAN-D4": 0.87, "B2GP-PLYP-D3(BJ)": 0.78, "CCSD(T)": 0.73}, {"member": "e⁻ + SiClI3 → SiClI2⁻ + I (X = I)", "ωB97M-V": -0.4, "PBE0-D3(BJ)": -0.18, "r²SCAN-D4": -0.21, "B2GP-PLYP-D3(BJ)": -0.2, "CCSD(T)": -0.33}, {"member": "e⁻ + SiCl(NH2)3 → SiCl(NH2)2⁻ + NH2 (X = NH2, amido)", "ωB97M-V": 3.17, "PBE0-D3(BJ)": 3.14, "r²SCAN-D4": 3.11, "B2GP-PLYP-D3(BJ)": 3.23, "CCSD(T)": 3.2}, {"member": "e⁻ + SiCl(NMe2)3 → SiCl(NMe2)2⁻ + NMe2 (X = NMe2, dimethylamido)", "ωB97M-V": 2.55, "PBE0-D3(BJ)": 2.49, "r²SCAN-D4": 2.36, "B2GP-PLYP-D3(BJ)": 2.65}, {"member": "e⁻ + SiCl(OH)3 → SiCl(OH)2⁻ + OH (X = OH, hydroxo)", "ωB97M-V": 3.64, "PBE0-D3(BJ)": 3.62, "r²SCAN-D4": 3.72, "B2GP-PLYP-D3(BJ)": 3.75, "CCSD(T)": 3.77}, {"member": "e⁻ + SiCl(OMe)3 → SiCl(OMe)2⁻ + OCH3 (X = OMe, methoxo)", "ωB97M-V": 3.09, "PBE0-D3(BJ)": 3.02, "r²SCAN-D4": 3.06, "B2GP-PLYP-D3(BJ)": 3.28, "CCSD(T)": 3.29}], "agreement": {"margin": 0.05, "all methods": {"on_each_member's_sign": {"agree": 10, "disagree": 0}, "on_each_pair's_order": {"agree": 42, "disagree": 1, "too_close_to_tell": 2}}, "PBE0-D3(BJ) against ωB97M-V": {"on_each_member's_sign": {"agree": 10, "disagree": 0}, "on_each_pair's_order": {"agree": 44, "disagree": 0, "too_close_to_tell": 1}, "mean_difference": 0.009, "mean_absolute_difference_as_percent_of_the_mean_size": 2.7, "mean_absolute_difference_in_changes_between_members_as_percent_of_their_mean_size": 6.2}, "r²SCAN-D4 against ωB97M-V": {"on_each_member's_sign": {"agree": 10, "disagree": 0}, "on_each_pair's_order": {"agree": 42, "disagree": 0, "too_close_to_tell": 3}, "mean_difference": 0.014, "mean_absolute_difference_as_percent_of_the_mean_size": 5.2, "mean_absolute_difference_in_changes_between_members_as_percent_of_their_mean_size": 11.5}, "B2GP-PLYP-D3(BJ) against ωB97M-V": {"on_each_member's_sign": {"agree": 10, "disagree": 0}, "on_each_pair's_order": {"agree": 44, "disagree": 0, "too_close_to_tell": 1}, "mean_difference": 0.101, "mean_absolute_difference_as_percent_of_the_mean_size": 4.2, "mean_absolute_difference_in_changes_between_members_as_percent_of_their_mean_size": 5.1}, "CCSD(T) against ωB97M-V": {"on_each_member's_sign": {"agree": 9, "disagree": 0}, "on_each_pair's_order": {"agree": 35, "disagree": 1}, "mean_difference": 0.0822, "mean_absolute_difference_as_percent_of_the_mean_size": 3.9, "mean_absolute_difference_in_changes_between_members_as_percent_of_their_mean_size": 5.9}}}]}